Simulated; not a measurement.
{"material": "amorphous Ga₀.₉Ge₀.₁O₁.₅₅ on Si", "family": "amorphous insulators on silicon, germanium and other cubic channels", "design": {"channel": "Si", "host": "Ga", "guest": "Ge", "share": 0.1, "nitrogen": 0}, "what": "band alignment of amorphous Ga₀.₉Ge₀.₁O₁.₅₅ and Si(001), as the mean of 10 stacks", "method": "A stack is periodic, with two abrupt interfaces on Si(001), and has no native oxide, interlayer, hydrogen or fixed charge. The insulator has just enough extra anions to take the electrons of the faces' cut bonds. The insulator was melted and quenched between the faces by the learned potential PET-MAD, with every mass set to 25 u, under restraints that keep the channel whole, its back bonds free of anions, the anions apart and the film unpolarised. Then r²SCAN relaxed it for up to about eight steps at one k-point, with the channel's inner planes held, and lined up the two sides by the potentials at their atoms. The insulator's edges are medians over 6 cells of the glass alone, which PET-MAD quenched and r²SCAN relaxed. They are from PBE0 with 1/ε∞ of exact exchange, in one snapshot of PET-MAD's zero-point and 300 K vibrations. The channel's edges are HSE06's at r²SCAN's lattice, with the valence edge raised as spin–orbit coupling raises r²SCAN's. The code is our DFT code, but for the channel's lattice and spin–orbit shift and the glass's ε∞, which are VASP's. The optical permittivity is from r²SCAN in VASP.", "check_against_measurements": {"summary": "This method failed its check, against internal photoemission from one group on 12 channels and photoemission from seven groups on silicon. Between channels, a change in the insulator's conduction edge over the channel's valence edge was 0.68 eV off (root mean square), where 0.5 was allowed and predicting no change gives 0.70. A change of insulator was 0.69 eV off for electrons, against 0.64, and 0.87 for holes, against 0.92. Without silica, both were about twice as far off as predicting no change. Against internal photoemission, the conduction edges of insulators other than silica lay 0.5 eV too low on silicon, on average, and 0.5 eV too high on germanium. Barriers for holes were 0.7 eV too high on average, and Al₂O₃'s and HfO₂'s on silicon 0.9 to 2.3 eV too high. Nine of the alloy channels weren't compared, SiGe among them. The channel's gap, which the barrier for electrons subtracts, is unchecked, as are the density, the permittivity and the bonds.", "properties": {}}, "caveats": ["The potential feels no long-range field, and it sets where the ions near the interface end up, and so the interface's dipole. Melting eight pairs again in r²SCAN moved their mean barriers by up to 0.7 eV, and the standard errors leave that out.", "A stack has a gap if r²SCAN gives it over 0.3 eV at its one k-point. The others are averaged in, and the mean is unsound if they are the majority.", "By our own rule, a cell is partly crystallised if its cations' strongest Bragg peak is over half a perfect crystal's. Glassy ones have 0.15 to 0.4 of it, and some lie between.", "The hybrid's gaps of these glasses can miss those of real films by about 2 eV either way. Silica's is 9.9 eV against a measured 8.9 (Afanas'ev and Stesmans, 2000)."], "percent_of_stacks_with_a_gap": 0.0, "channel_gap_ev": 1.117, "values": {"electron_barrier_ev": null, "hole_barrier_ev": null, "insulator_gap_ev": 4.823, "density_g_cm3": 4.812, "optical_permittivity": 3.27}, "standard_errors_of_sampling": {"electron_barrier_ev": 0.136, "hole_barrier_ev": 0.152, "insulator_gap_ev": 0.092, "density_g_cm3": 0.07, "optical_permittivity": 0.046}, "standard_deviation_between_stacks_ev": 0.423, "with_the_glass_edges_from": {"r2scan": {"electron_barrier_ev": null, "hole_barrier_ev": null}, "hse06": {"electron_barrier_ev": null, "hole_barrier_ev": null}, "dielectric_dependent_pbe0_at_rest": {"electron_barrier_ev": null, "hole_barrier_ev": null}}, "partly_crystallised_but_counted_with_the_rest": {"stacks": "0 of 10", "cells_of_the_glass": "0 of 6"}, "definitions": "The barrier for holes is the channel's valence edge less the insulator's, and that for electrons is the insulator's conduction edge less the channel's. By our own rule, the glass's valence edge passes over one filled level for every 20 anions, which in oxides usually puts it 0.2 to 0.7 eV under the highest, and with nitrogen can put it further. Its conduction edge passes over up to as many empty levels that are spread over fewer than ten atoms.", "notes_on_the_results": {"why_null": "Most of this design's stacks have no gap, so charge can cross their interfaces and pin the line-up. The mean barriers are left null, as are those of each stack with no gap."}, "run_times": ["r²SCAN and HSE06 on the channel's crystal in our DFT code (8 atoms): 26 s on 16 vCPUs (Intel Xeon).", "melt, quench and vibrations of the glass with PET-MAD, 6 runs (125 atoms): 2,273 to 2,785 s each on 4 vCPUs (AMD EPYC).", "r²SCAN relaxation of the glass in our DFT code, 6 runs (125 atoms): 166 to 715 s each on 16 vCPUs (AMD EPYC, Intel Xeon).", "levels of the glass in our DFT code, once with HSE06 and twice with dielectric-dependent PBE0, 6 runs (125 atoms): 466 to 1,133 s each on 16 vCPUs (AMD EPYC, Intel Xeon).", "melt and quench of the insulator on the channel with PET-MAD, 10 runs (239 atoms): 616 to 1,531 s each on 16 vCPUs (AMD EPYC, Intel Xeon).", "r²SCAN relaxation of the stack in our DFT code, 10 runs (239 atoms): 139 to 289 s each on 16 vCPUs (AMD EPYC, Intel Xeon)."]}